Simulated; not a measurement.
{"formula": "LaGaTe2", "space_group": "R-3m", "property": "electric field gradients and quadrupole couplings", "method": {"name": "r²SCAN+rVV10", "program": "dft", "known_error": "In our tests on 74 crystals, 83 quadrupole couplings of various elements lay typically 10% from the measured ones, and within 25% four times in five, though small ones can be far off."}, "notes": ["The gradients are for atoms at rest. Vzz is the tensor's principal value of largest size. A coupling is the size of eQVzz/h, for the isotope's tabulated quadrupole moment Q (Stone, IAEA, INDC(NDS)-0833, 2021).", "Spin–orbit coupling is left out, which can move the gradients at and beside Te. In our tests it moved some heavy elements' by next to nothing, and Bi's in Bi₂Se₃ by over half.", "The remaining notes are on the crystal's structure and ground state.", "Without spin–orbit coupling, a narrow gap in r²SCAN+rVV10 of a compound of Sb, Te, Hg or Tl can be too wide as well as too narrow."], "structure": {"cell": {"a": 4.549, "c": 22.694}, "sites": [["La", "3a", 0, 0, 0], ["Ga", "3b", 0, 0, 0.5], ["Te", "6c", 0, 0, 0.2507]], "relaxed_in": "r²SCAN+rVV10", "starting_structure": "a calculated one from the Alexandria database"}, "values": {"sites": {"La": {"Vzz_1e21_V_per_m2": 0.111, "asymmetry": 0.0, "isotope": "139La", "quadrupole_coupling_size_MHz": 0.555, "highest_NQR_line_MHz": 0.119}, "Ga": {"Vzz_1e21_V_per_m2": 0.39, "asymmetry": 0.0, "Vzz_axis": "along c", "isotope": "69Ga", "quadrupole_coupling_size_MHz": 1.62, "highest_NQR_line_MHz": 0.81}, "Te": {"Vzz_1e21_V_per_m2": 2.6, "asymmetry": 0.0}}}, "ground_state": {"method": "r²SCAN+rVV10", "program": "dft", "energy_above_hull_meV_per_atom": 156, "magnetic_order": "none"}, "notes_on_the_results": {"notes": ["By Löwdin's projections, Ga's p orbital along the axis of Vzz holds 0.41 electrons, and the two across it 0.40 each on average. These counts move charge from anions to cations, so they compare only between sites with like neighbours, and to about 0.03 electron. In our tests an imbalance of under 0.2 electron followed the gradient poorly.", "The remaining notes are on the crystal's structure and ground state.", "Another structure of this formula, one from Alexandria in space group P2_1/m, lies 132 meV per atom below the crystal."]}, "run_times": {"this_property": ["r²SCAN+rVV10 single point with electric field gradients (4 atoms, 256 k-points): 13 s on 4 vCPUs (Intel Xeon).", "r²SCAN+rVV10 single point (4 atoms, 256 k-points): 15 s on 4 vCPUs (Intel Xeon).", "Together these used 1.9 vCPU-minutes."]}}